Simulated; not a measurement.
{"formula": "WCo3", "space_group": "P-6m2", "property": "surface energy and work function", "of": {"face": "(0 0 0 1)", "terminations": ["Co, with Co at 1.91 Å and W at 4.11 Å beneath it as cut", "Co, with W at 2.20 Å beneath it as cut"]}, "method": {"name": "r²SCAN on a slab", "program": "dft", "known_error": "In our r²SCAN tests on four faces of Fe and Ni, work functions were 0.25 to 1.0 eV too low, and Fe's mean surface energy matched measurement; other magnets' are untested."}, "notes": ["The slab was started in the crystal's magnetic order, and no other was tried at the face.", "The surface stress is rough: in our test on one face of a metal, it went from 0.8 to 1.9 N/m with the mesh and the thickness.", "The moments are sizes, for each element's outermost atoms, however deep those lie. Each is within a sphere whose radius is about 0.4 of its atom's shortest bond, so a change in that bond at the face changes the value by that alone.", "The cut breaks 50.3 Co–Co (2.44 Å) bonds per nm², for the two new faces together.", "The slab's two sides differ, so its energy and stress are their means, and any pair of numbers is in the order of the terminations.", "The slab is bare and stoichiometric. A learned potential (PET-OMat) chose its cut and starting positions, from which r²SCAN relaxed it, with its middle held. A reconstruction may have been missed, and no other thickness was tried.", "The values leave out spin–orbit coupling.", "The remaining notes are on the crystal's structure and ground state.", "r²SCAN can give a metal moments that are too large, or that the real one lacks, and can choose the wrong order."], "values": {"mean_surface_energy_J_per_m2": 2.23, "work_function_eV": [4.58, 4.38], "mean_tensile_surface_stress_averaged_over_directions_N_per_m": 0.2, "outer_atoms_move_out_from_slab_middle_A": [{"Co": -0.03}, {"Co": -0.11}], "moment_within_spheres_of_topmost_atoms_μB": [{"Co": 2.08}, {"Co": 1.63}], "their_moment_within_spheres_in_the_crystal_μB": [{"Co": 1.98}, {"Co": 1.73}]}, "structure": {"cell": {"a": 2.624, "c": 8.227}, "sites": [["W", "1a", 0, 0, 0], ["Co", "1b", 0, 0, 0.5], ["Co", "2h", "1/3", "2/3", 0.2674]], "relaxed_in": "r²SCAN", "starting_structure": "an ordered model of a disordered alloy, made by putting other elements into a structure from the Materials Project or the Crystallography Open Database and relaxing it with the learned potential PET-OMat", "slab": {"atoms": 8, "thickness_A": 16.5, "surface_cell": {"a": 2.62, "b": 2.62, "gamma": 120.0}}}, "ground_state": {"method": "r²SCAN", "program": "dft", "energy_above_hull_meV_per_atom": 305, "magnetic_order": "antiferromagnetic"}, "notes_on_the_results": {"notes": ["The remaining notes are on the crystal's structure and ground state.", "Another structure of this formula, a measured one (COD 1524836) in space group P6_3/mmc, lies 217 meV per atom below the crystal."]}, "run_times": {"this_property": ["The learned potential PET-OMat, first guess at the structure, which DFT may not use (8 atoms): 9 s on 4 vCPUs (Intel Xeon).", "The learned potential PET-OMat, screening and relaxations of candidate slabs, 3 runs (at most 96 atoms): from 38 s (1 face) to 3.9 min (13 faces) on 16 vCPUs, summing to 7.2 min.", "r²SCAN relaxation in a fixed cell, 4 runs (spin-polarised, cell with vacuum): from 12 s (8 atoms, 196 k-points, 4 steps) to 5.9 min (40 atoms, 42 k-points, 7 steps) on 16 vCPUs (AMD EPYC), summing to 14 min.", "r²SCAN single point (8 atoms, 441 k-points, spin-polarised, cell with vacuum): 41 s on 4 vCPUs (AMD EPYC).", "r²SCAN single point, 6 runs (spin-polarised): from 19 s (8 atoms, 1,764 k-points) to 4.2 min (40 atoms, 84 k-points, cell with vacuum) on 16 vCPUs (AMD EPYC), summing to 14 min.", "Together these used 9.3 vCPU-hours.", "These runs were for 4 cuts of its faces together."]}}